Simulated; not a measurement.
{"formula": "La4RuAg3", "space_group": "P4/mmm", "property": "a calculation that gave no result", "of": {"calculation": "magnetocrystalline anisotropy", "settings": {"functional": "r2SCAN", "self-consistent": false}}, "method": {"name": "magnetocrystalline anisotropy, for the crystal as relaxed in r²SCAN", "program": "dft"}, "caution": "The crystal's structure or ground state is in some doubt; see the notes after the results.", "structure": {"cell": {"a": 3.653, "c": 15.759}, "sites": [["La", "2g", 0, 0, 0.1077], ["La", "2g", 0, 0, 0.3703], ["Ru", "1c", 0.5, 0.5, 0], ["Ag", "1d", 0.5, 0.5, 0.5], ["Ag", "2h", 0.5, 0.5, 0.2437]], "relaxed_in": "r²SCAN", "starting_structure": "a calculated one from the Alexandria database"}, "ground_state": {"method": "r²SCAN", "program": "dft", "energy_above_hull_meV_per_atom": 68, "magnetic_order": "antiferromagnetic", "kind_of_order_is_decided_in_this_method": false}, "notes_on_the_results": {"notes": ["The anisotropy is not settled, since the spins' response to spin–orbit coupling could not be solved.", "The remaining notes are on the crystal's structure and ground state.", "The magnetic order is undecided, since the lowest states are too close to rank with confidence. DFT often gives a metal weak moments that the real one lacks, so this one's may not be real.", "The ground state leaves out spin–orbit coupling, which is strong on Ru, and can change or remove the moments, and with them the order and any gap."]}, "run_times": {"this_calculation": ["r²SCAN single point with force-theorem magnetic anisotropy, stopped by an error (16 atoms, 98 k-points, spin-polarised): 94 s on 16 vCPUs (AMD EPYC)."]}}